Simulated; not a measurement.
{"property": "binding of a point defect to a dislocation", "host": "Ge", "host_structure": "diamond-cubic", "dislocation": "perfect screw dislocation", "burgers_vector": "1/2⟨110⟩, 4.02 Å long", "line": "⟨110⟩", "form": "glide set, reconstructed with a double period, which in r²SCAN lies 0.06 eV/Å above the lowest form found", "defect": "Cu in place of Ge", "series": ["Substitutes for Ge, and its vacancy, at the perfect screw dislocation (glide set) in Ge, by defect", "Cu in place of Ge at the dislocations of Ge, by dislocation", "Substitutional Cu at the perfect screw dislocation (glide set) in diamond-cubic elements, by host"], "definition": "The defect's energy in the perfect crystal less that at its best place found at the core, each over the same cell without it, so that a positive value means attraction. The defect is defined by the atoms added and removed, and may take any shape. The main value has the Fermi level 48% of the way up each method's own gap, which is about as near to the middle as the clean cores stay neutral in HSE06, and on each side the charge that HSE06 makes stable there, among those found. The cores' own bands keep their filling.", "cell": "A periodic cell of 576 atoms, 16.1 Å long along the line, has two straight dislocations of opposite sign. Each lies 20 Å from the nearest other, and the cell was strained to cancel its mean stress, except along the line. They were begun undissociated, and the cell is too small for widely split partials. One dislocation takes the defect.", "method": "Plane-wave PAW DFT in our DFT code, at 0 K, with no vibrations or spin–orbit coupling. Every run has a cutoff of 330 eV (the middle of its fade, and below the program's default for many elements), with our DFT code's larger frozen core for Ge, and Gaussian smearing of 0.01 eV. r²SCAN relaxed the structures, at its own lattice. The values in HSE06 and a dielectric-dependent r²SCAN hybrid (5.6% exact exchange, which is 1/ε∞ in r²SCAN) are single points on those. Each supercell's energy follows our DFT code's search for lower electronic states, magnetic ones included. The reference is a perfect supercell of 576 atoms with the same length along the line. Forces are under 0.02 eV/Å, at the k-point (¼, ¼, ¼). Charged cells have Kumagai and Oba's correction, with r²SCAN's static permittivity (a mean of 17.7), and the two cells are aligned by the potential at the atoms farthest from the cores. A charge counts only where our own test finds its carriers bound to the defect, and not spread through the cell or along a core. A carrier that only a hybrid's own relaxation would trap is missed.", "search": "At the core the learned potential PET-MAD made 63 relaxations, from unlike sites and from random leaps. At each charge of the main search another learned potential relaxed 43 starts. DFT relaxed 13 structures: the lowest of those and some sites picked for their strain or bonding, and at other charges its own lowest and some with a bond opened. The perfect crystal was searched likewise, with 8 in DFT.", "known_errors": "This kind of calculation missed its small check against measurements. In Si, r²SCAN binds neutral O 44% and neutral B 90% more strongly than measured, and neutral Au 53% more weakly, though measurements average over sites. A weaker check of sites, mostly against images of nitride alloys, passed with 9 of 10: in eight cases in GaN, AlN and diamond (four from one experiment) r²SCAN puts the solute on the observed side of the core, as its size alone would, and in GaN it picks the dislocation that gathers more Al, but not the one that gathers more Mg. Binding energies in other hosts, and the charge levels, are unchecked. In 15 repeats, a cell with 1.8 times the atoms changed r²SCAN's binding by 0.025 eV (3%) on average, and by up to 0.08 eV (20%) for a charged dopant in GaAs. In 5, a longer line changed it by 0.016 eV (1%) on average. In 29 random cases, two searches from different seeds, one twice as wide and neither with exchanges of atoms, gave main values within 0.05 eV in 25. For a vacancy and an interstitial in SiC they differed by 0.6 and 0.7 eV (19 and 66%). In 6 cases the energy at some charge differed by over 0.1 eV, so the other charges and the levels are less sure. On 67 bindings in 14 semiconductors, r²SCAN in VASP differed by 0.024 eV (2%) on average, and at most by 0.18 eV (43%), for Cu in InP. That leaves out five in which VASP ended in another spin state, and those in which it gave no value. In 58 tests of r²SCAN, PBEsol and RPBE on small cells, these settings gave forces within 0.5% of those at 600 eV with the default cores.", "doubts": ["Some of these results are doubtful; see the notes after them."], "charge": {"at_the_core": -1, "in_the_perfect_crystal": -2}, "binding_energy_eV": {"r²SCAN": 1.08, "HSE06": 1.22, "dielectric-dependent r²SCAN hybrid": 1.12}, "agreement": "All find attraction. They span 0.14 eV, or 12% of their mean size.", "by_charge": {"+3": {"r²SCAN at the core": "leaves holes in a band", "r²SCAN in the perfect crystal": "leaves holes in a band"}, "+1": {"r²SCAN at the core": "4 Ge at 2.37–2.43 Å, 0.0 μB, but not stable while the clean core is neutral, so the core itself may hold these carriers", "r²SCAN in the perfect crystal": "4 Ge at 2.31–2.34 Å, 0.0 μB"}, "0": {"r²SCAN at the core": "4 Ge at 2.36–2.42 Å, 1.0 μB, but not stable while the clean core is neutral, so the core itself may hold these carriers", "r²SCAN in the perfect crystal": "4 Ge at 2.31–2.34 Å, 1.0 μB"}, "−1": {"r²SCAN at the core": "4 Ge at 2.35–2.42 Å, 0.0 μB", "r²SCAN in the perfect crystal": "4 Ge at 2.32 Å, 0.0 μB", "binding_eV": {"r²SCAN": 0.99, "HSE06": 1.23}}, "−2": {"r²SCAN at the core": "not calculated", "r²SCAN in the perfect crystal": "4 Ge at 2.30–2.31 Å, 1.0 μB"}, "−3": {"r²SCAN at the core": "not calculated", "r²SCAN in the perfect crystal": "4 Ge at 2.28–2.29 Å, 0.0 μB, and metastable, as freeing carriers to a band gains 0.05 eV"}}, "charge_levels": {"about": "Transitions between the charges that count, in eV above the perfect crystal's valence edge, so with no shallow, hydrogen-like ones. HSE06 has only the charges that r²SCAN makes stable in or near its gap, at the core or in the crystal. The core's are given only within the window in which the clean core stays neutral, as judged by the clean array's bands and by opening a bond to trap two carriers.", "r²SCAN": {"crystal's_gap": 0.34, "in_the_perfect_crystal": {"0/−1": 0.06, "−1/−2": 0.25}, "window": [0.05, 0.15], "at_the_core": "none found", "binding_eV_with_the_Fermi_level_at_the_window's_ends": [1.0, 0.99]}, "HSE06": {"crystal's_gap": 0.77, "in_the_perfect_crystal": {"+1/0": 0.02, "0/−1": 0.1, "−1/−2": 0.36, "−2/−3": 0.55}, "window": [0.17, 0.42], "at_the_core": "none found", "binding_eV_with_the_Fermi_level_at_the_window's_ends": [1.23, 1.17]}}, "by_place": {"about": "r²SCAN's binding at each unlike place that it relaxed, with the charge −1 there and in the perfect crystal.", "columns": ["x from the core's middle (Å)", "y", "the clean site's volume (% over the crystal's)", "nearest atoms", "binding (eV)"], "rows": [[-2.9, -0.4, 5.4, "4 Ge at 2.35–2.42 Å", 0.99], [0.7, -2.9, 5.5, "4 Ge at 2.35–2.42 Å", 0.97], [0.8, -0.5, 5.5, "4 Ge at 2.35–2.47 Å", 0.68], [-4.3, 0.5, -3.3, "4 Ge at 2.29–2.35 Å", 0.38], [-9.8, -10.2, 0.3, "4 Ge at 2.31–2.33 Å", 0.11, "between the dislocations"]]}, "structures_in_r²SCAN": {"about": "Of the main states. Atoms are given in Å from the guest, with z along the line, and at the core y normal to {111}. The crystal's nearest neighbours are 2.46 Å apart. A Löwdin charge depends on its basis, and suits only a comparison of the two places.", "clean_core": {"period_ang": 8.03, "in_8.03_ang_of_line": {"rings_of_3_4_5_or_7_atoms": {"5": 4, "7": 8}, "atoms_without_their_four_usual_neighbours": {}}, "shortest_and_longest_bonds_ang": {"Ge–Ge": [2.4, 2.64]}, "least_and_greatest_bond_angle_deg": [92, 126]}, "at_the_core": {"ang_from_the_core's_middle": 3.0, "clean_site's_Voronoi_volume_percent_over_the_crystal's": 5.4, "clean_site's_neighbours": {"Ge": 4}, "electron's_potential_energy_at_the_clean_site_over_the_far_atoms'_eV": 0.01, "nearest_atoms": "4 Ge at 2.35–2.42 Å", "ang_off_its_site": 0.03, "host_atoms_that_moved_over_0.3_bonds": 0, "Lowdin_charge_e": 0.76, "moment_added_to_the_cell_muB": 0.0, "charge_correction_eV": 0.04, "atoms": ["Cu 0.00 0.00 0.00", "Ge -1.20 0.64 1.92", "Ge -1.20 0.95 -1.82", "Ge 2.00 0.82 -1.07", "Ge 0.17 -2.25 0.88", "Ge 1.29 -3.20 -1.05", "Ge 3.73 -0.17 0.41", "Ge -1.26 3.15 1.70", "Ge -0.12 0.04 -3.81", "Ge -3.47 0.02 -1.80", "Ge -2.13 -3.22 0.63", "Ge 2.19 3.24 -0.69", "Ge 0.11 -2.39 -3.24", "Ge -0.17 -0.05 4.14", "Ge -3.52 -0.04 2.20", "Ge -1.27 3.34 -2.32", "Ge 2.13 0.93 -3.64", "Ge 1.06 3.97 1.44", "Ge -3.37 -2.44 -1.44"]}, "in_the_perfect_crystal": {"nearest_atoms": "4 Ge at 2.30–2.31 Å", "ang_off_its_site": 0.01, "host_atoms_that_moved_over_0.3_bonds": 0, "Lowdin_charge_e": 0.8, "moment_added_to_the_cell_muB": 1.0, "guest's_Hirshfeld_moment_muB": 0.14, "charge_correction_eV": 0.17, "atoms": ["Cu 0.00 0.00 0.00", "Ge -2.15 -0.82 0.03", "Ge 1.07 -0.73 -1.90", "Ge 0.08 2.31 0.03", "Ge 1.06 -0.72 1.92", "Ge -1.10 3.24 -1.94", "Ge -3.43 -0.04 -1.94", "Ge 1.15 -3.19 2.01", "Ge 1.16 -3.20 -2.02", "Ge -1.10 3.26 1.97", "Ge -3.45 -0.04 1.97", "Ge 3.42 -0.01 2.02", "Ge 3.43 -0.02 -2.02", "Ge 0.05 -0.02 -4.00", "Ge -2.35 -3.26 0.01", "Ge 0.03 -0.01 4.02", "Ge 2.31 3.30 0.01"]}}, "notes_on_the_results": {"doubts": ["In r²SCAN the clean cell would itself take up charge at that Fermi level, so the neutral line isn't the true reference there.", "Our DFT code warned of gap_may_close in HSE06 and the dielectric-dependent r²SCAN hybrid."]}, "run_times": ["r²SCAN relaxation of the host alone in the dipole's cell, with a search for lower electronic states, in our DFT code (576 atoms): 391 s on 32 vCPUs (AMD EPYC).", "a search of a defect's sites and shapes, with the learned potential PET-MAD, 2 runs (576 atoms): 148 to 217 s each on 16 vCPUs (Intel Xeon).", "r²SCAN relaxation of the defect in the dipole's cell, with a search for lower electronic states, in our DFT code, 13 runs (576 atoms): 40 to 59 s each on one H100.", "relaxations with a learned potential, and not DFT, 10 runs (576 atoms): 3 to 10 s each on one shared H100.", "HSE06 single point of the defect in the dipole's cell, with a search for lower electronic states, in our DFT code, 3 runs (576 atoms): 66 to 71 s each on one H100.", "HSE06 single point of the host alone in the dipole's cell, with a search for lower electronic states, in our DFT code (576 atoms): 47 s on one H200.", "r²SCAN relaxation of carriers that the clean core traps, in the dipole's cell, with a search for lower electronic states, in our DFT code, 2 runs (576 atoms): 489 to 642 s each on 32 vCPUs (AMD EPYC).", "dielectric-dependent r²SCAN hybrid single point of the defect in the dipole's cell, with a search for lower electronic states, in our DFT code (576 atoms): 72 s on one H100.", "dielectric-dependent r²SCAN hybrid single point of the host alone in the dipole's cell, with a search for lower electronic states, in our DFT code (576 atoms): 63 s on one H100.", "r²SCAN relaxation of the host alone in the perfect supercell, with a search for lower electronic states, in our DFT code (576 atoms): 359 s on 32 vCPUs (AMD EPYC).", "r²SCAN relaxation of the defect in the perfect supercell, with a search for lower electronic states, in our DFT code, 7 runs (576 atoms): 790 to 1,765 s each on 32 vCPUs (AMD EPYC).", "r²SCAN relaxation of the defect in the perfect supercell, with a search for lower electronic states, in our DFT code (576 atoms): 55 s on one H100.", "HSE06 single point of the defect in the perfect supercell, with a search for lower electronic states, in our DFT code, 5 runs (576 atoms): 63 to 151 s each on one H100.", "HSE06 single point of the host alone in the perfect supercell, with a search for lower electronic states, in our DFT code (576 atoms): 46 s on one H200.", "dielectric-dependent r²SCAN hybrid single point of the defect in the perfect supercell, with a search for lower electronic states, in our DFT code (576 atoms): 84 s on one H100.", "dielectric-dependent r²SCAN hybrid single point of the host alone in the perfect supercell, with a search for lower electronic states, in our DFT code (576 atoms): 62 s on one H200."]}